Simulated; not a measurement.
{"formula": "Mn3O2F4", "space_group": "C2", "property": "relaxed structure and formation energy", "method": {"name": "r²SCAN+U (U = 1.7 eV on Mn)", "program": "dft", "known_error": "On oxides and halides with a U in our tests, it missed measured formation enthalpies by 0.03 eV per atom and volumes by 1% on average. Its competing phases and elements may have used any of our builds. Put on one zero, their energies agreed within 0.13 meV per atom in nine of ten, but about one magnetic run in fifty ended in another state."}, "notes": ["A learned potential took the relaxation's first steps, and DFT finished it. No distortion of lower symmetry was looked for, except any that an order of spins or orbitals brings, so the crystal may be unstable against one.", "The hull is built from a list of measured and predicted phases of these elements, in the same method. Most of those were relaxed by a learned potential and then loosely by DFT, which in a few left the potential's cell as it was.", "The energies of the metals with a U, and of O₂, F₂ and Cl₂, each have a shift that is fitted to measured formation enthalpies.", "In our tests on fluorides of Cr and Co, the method favoured the metal's higher valence by about 0.2 eV per metal atom, which bears on the energy above the hull.", "The states at the Fermi level are averaged over about 0.1 eV.", "A label such as Mn1 counts that element's sites, in the structure's order.", "The formation energy is relative to Mn's fitted energy, O₂'s fitted energy and F₂'s fitted energy.", "r²SCAN+U can choose the wrong magnetic order, or give one to a crystal that really has none."], "caution": "Some of these results are doubtful; see the notes after them.", "values": {"formation_energy_eV_per_atom": -2.532, "energy_above_hull_meV_per_atom": 49, "band_gap_eV": 0.0, "states_at_fermi_level_per_eV_per_atom": 0.16, "unenhanced_sommerfeld_coefficient_mJ_per_K2_per_mol_of_atoms": 0.38, "density_g_per_cm3": 4.29, "volume_Å3_per_atom": 11.74, "magnetic_order": "ferromagnetic", "kind_of_order_is_decided_in_this_method": false, "net_moment_μB_per_formula_unit": 13.0, "dimensions_of_bonding": 3, "is_polar": true, "nearest_neighbours_Å": {"Mn–O": 1.84, "Mn–F": 1.99}, "neighbours": {"Mn1": "2 O at 1.93 Å and 4 F (2 at 2.05 and 2 at 2.11 Å) [MnO₂F₄ octahedron, angles 82 to 98°]", "Mn2": "2 O at 2.02 Å and 4 F (2 at 2.13 and 2 at 2.20 Å) [MnO₂F₄ octahedron, angles 74 to 114°]", "Mn3": "3 O at 1.93 Å and 3 F (1 at 2.11, 1 at 2.20 and 1 at 2.21 Å) [MnO₃F₃ octahedron, uneven bonds, angles 78 to 103°]", "Mn4": "1 O at 1.84 Å and 5 F at 1.99 to 2.08 Å [MnOF₅ octahedron, uneven bonds, angles 77 to 100°]", "O1, O2 and O3": "3 Mn at 1.84 to 2.02 Å", "F1, F2 and F3": "3 Mn at 1.99 to 2.21 Å", "F4": "3 Mn (1 at 2.04, 1 at 2.05 and 1 at 2.20 Å)"}, "shortest_distances_of_other_pairs_Å": {"Mn–Mn": 2.95}, "lowest_mixture_of_other_formulas": [{"formula": "MnF2", "space_group": "P4_2/mnm", "share_of_atoms": 0.667, "formation_energy_eV_per_atom": -2.953, "structure_is_from": "the Materials Project"}, {"formula": "MnO2", "space_group": "P4_2/mnm", "share_of_atoms": 0.333, "formation_energy_eV_per_atom": -1.836, "structure_is_from": "the Materials Project"}], "energy_above_that_mixture_meV_per_atom": 49}, "structure": {"cell": {"a": 9.429, "b": 6.369, "c": 7.71, "beta": 114.12}, "sites": [["Mn", "2a", 0, 0, 0], ["Mn", "2b", 0, 0.0083, 0.5], ["Mn", "4c", 0.1557, 0.5004, 0.1572], ["Mn", "4c", 0.1716, 0.4689, 0.6714], ["O", "2a", 0, 0.3035, 0], ["O", "2a", 0, 0.6966, 0], ["O", "4c", 0.1803, 0.1803, 0.6782], ["F", "4c", 0.0625, 0.4808, 0.3778], ["F", "4c", 0.1016, 0.9883, 0.2993], ["F", "4c", 0.1763, 0.7809, 0.6754], ["F", "4c", 0.2285, 0.9917, 0.0392]], "relaxed_in": "r²SCAN+U (U = 1.7 eV on Mn)", "before_relaxation": {"source": "a calculated one from the Materials Project", "space_group": "C2", "cell": {"a": 9.582, "b": 6.476, "c": 7.839, "beta": 114.56}, "sites": [["Mn", "2a", 0, 0, 0], ["Mn", "2b", 0, 0.004, 0.5], ["Mn", "4c", 0.1568, 0.5004, 0.1577], ["Mn", "4c", 0.1701, 0.4687, 0.6709], ["O", "2a", 0, 0.3037, 0], ["O", "2a", 0, 0.6963, 0], ["O", "4c", 0.1764, 0.1783, 0.676], ["F", "4c", 0.0642, 0.484, 0.378], ["F", "4c", 0.1022, 0.988, 0.2989], ["F", "4c", 0.1728, 0.7824, 0.6734], ["F", "4c", 0.2291, 0.9902, 0.04]]}}, "notes_on_the_results": {"notes": ["Through their 2 O and 4 F, Mn1 and Mn2 each share edges with 2 Mn, and corners with 8 Mn (Mn–O/F–Mn 121 to 133°). Through its 3 O and 3 F, Mn3 shares edges with 2 Mn, and corners with 8 Mn (Mn–O/F–Mn 126 to 133°). Through its 1 O and 5 F, Mn4 shares edges with 2 Mn, and corners with 8 Mn (Mn–O/F–Mn 121 to 133°).", "Another structure of this formula, one from the Materials Project in space group P4_2/mnm, lies 19 meV per atom below the crystal. That structure has a formation energy of −2.550 eV per atom and 11.9 Å³ per atom, and is listed with 18 atoms in its primitive cell. On its own mesh of k-points, that structure's gap is 1.9 eV in r²SCAN+U (a full calculation may find another magnetic order, and a gap that differs by about 1 eV).", "Occupations of the d shells' natural orbitals, out of 1 for each spin, with U = 1.7 eV on Mn: Mn1, majority 1.00 × 2, 0.99 × 2, 0.66 and minority 0.17, 0.09, 0.07, 0.05, 0.03; Mn2, majority 1.00 × 2, 0.99, 0.94, 0.93 and minority 0.10, 0.08, 0.04, 0.03 × 2; Mn3, majority 1.00 × 2, 0.99, 0.96, 0.61 and minority 0.19, 0.09, 0.07, 0.05, 0.04; Mn4, majority 1.00 × 2, 0.99 × 2, 0.62 and minority 0.16, 0.09, 0.07, 0.06, 0.03.", "The electrons with a U may settle in several states, and this is the lowest that a search found in this cell.", "It has no gap, as the valence and conduction bands overlap, by at least 0.28 eV.", "The crystal comes out as a metal with its U, which suits insulators: a U favours moments, and an order of charges or orbitals that would open a gap can be missed."]}, "run_times": {"relaxation_and_ground_state": ["The learned potential PET-OMat, first guess at the structure, which DFT may not use (18 atoms): 11 s on 4 vCPUs (Intel Xeon).", "r²SCAN+U single point, 4 runs (18 atoms, spin-polarised): from 22 s (30 k-points, light settings) to 46 s (48 k-points) on 4 vCPUs (Intel Xeon), summing to 2.3 min.", "r²SCAN+U single point, 25 runs (spin-polarised): from 15 s (18 atoms, 84 k-points, light settings) to 3.5 min (36 atoms, 216 k-points) on 16 vCPUs (Intel Xeon), summing to 18 min.", "r²SCAN+U search for the lowest filling of the orbitals, 2 runs (18 atoms, spin-polarised, light settings): 35 s (15 k-points) and 63 s (12 k-points) on 4 vCPUs (Intel Xeon).", "r²SCAN+U relaxation, 4 runs (spin-polarised): from 97 s (18 atoms, 192 k-points, 11 steps) to 3.1 min (36 atoms, 100 k-points, 8 steps) on 16 vCPUs (Intel Xeon), summing to 9.1 min.", "r²SCAN+U single point with band energies, 4 runs (18 atoms, 432 k-points, spin-polarised): from 73 s (bands at 15 k-points) to 2.5 min (bands at 298 k-points) on 16 vCPUs (Intel Xeon), summing to 6.6 min.", "Together these used 9.2 vCPU-hours."]}}